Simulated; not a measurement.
{"formula": "Ti6Sn2Si", "space_group": "P-62m", "property": "electric field gradients and quadrupole couplings", "method": {"name": "r²SCAN", "program": "dft", "known_error": "In our tests on 74 crystals, 83 quadrupole couplings of various elements lay typically 10% from the measured ones, and within 25% four times in five, though small ones can be far off."}, "notes": ["The gradients are for atoms at rest. Vzz is the tensor's principal value of largest size. A coupling is the size of eQVzz/h, for the isotope's tabulated quadrupole moment Q (Stone, IAEA, INDC(NDS)-0833, 2021). A site's number counts its element's sites in the structure's order.", "Spin–orbit coupling is left out, which can move the gradients at and beside Sn. In our tests it moved some heavy elements' by next to nothing, and Bi's in Bi₂Se₃ by over half."], "caution": "Some of these results are doubtful; see the notes after them.", "values": {"sites": {"Ti1": {"Vzz_1e21_V_per_m2": 1.25, "asymmetry": 0.16, "Vzz_axis": "along c", "isotope": "49Ti", "quadrupole_coupling_size_MHz": 7.45, "highest_NQR_line_MHz": 1.59}, "Ti2": {"Vzz_1e21_V_per_m2": 2.42, "asymmetry": 0.34, "Vzz_axis": "at right angles to c", "isotope": "49Ti", "quadrupole_coupling_size_MHz": 14.4, "highest_NQR_line_MHz": 3.06}, "Sn": {"Vzz_1e21_V_per_m2": 14.5, "asymmetry": 0.0}, "Si": {"Vzz_1e21_V_per_m2": -1.76, "asymmetry": 0.0}}}, "structure": {"cell": {"a": 7.176, "c": 3.608}, "sites": [["Ti", "3f", 0.2395, 0, 0], ["Ti", "3g", 0.6195, 0, 0.5], ["Sn", "2c", "1/3", "2/3", 0], ["Si", "1b", 0, 0, 0.5]], "relaxed_in": "r²SCAN", "starting_structure": "a calculated one from the Open Quantum Materials Database"}, "ground_state": {"method": "r²SCAN", "program": "dft", "energy_above_hull_meV_per_atom": 7, "magnetic_order": "none"}, "notes_on_the_results": {"notes": ["At Sn and Si, a coarser mesh of k-points may change the gradient by up to a quarter, or by 0.04 × 10²¹ V/m² where it is small."]}, "run_times": {"this_property": ["r²SCAN single point with electric field gradients (9 atoms, 3,312 k-points): 22 s on 16 vCPUs (AMD EPYC).", "r²SCAN single point with electric field gradients (9 atoms, 1,458 k-points): 27 s on 4 vCPUs (AMD EPYC).", "Together these used 7.7 vCPU-minutes."]}}